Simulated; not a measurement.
{"formula": "Cs2UAs2O9", "space_group": "Pmmn", "property": "spin–orbit splittings at the band edges", "method": {"name": "r²SCAN with spin–orbit coupling", "program": "dft", "known_error": "In our tests on 11 semiconductors with no atom heavier than tellurium, r²SCAN's split-off energies were typically 5% under the measured ones (in Carrier and Wei, arXiv:cond-mat/0403409), while its gaps are usually too narrow, and its spin splittings have had only one test against measurement (Sakano et al., arXiv:1205.3005)."}, "notes": ["The bands, and so the gap, were made self-consistent with spin–orbit coupling, with no atom moved.", "The crystal has an inversion, which with time reversal keeps every level twofold, so no band's spins are split.", "The remaining notes are on the crystal's structure and ground state.", "Where empty 5f levels set the gap, that in r²SCAN can be far narrower than a hybrid functional's, and we haven't tested it against measurement.", "With spin–orbit coupling a gap in r²SCAN is usually too narrow, so it needn't be nearer the real one than the gap without."], "caution": "The crystal's structure or ground state is in some doubt; see the notes after the results.", "values": {"r²SCAN_gap_without_the_coupling_eV": 2.79, "r²SCAN_gap_with_the_coupling_eV": 2.52, "valence_top_at": "Γ", "conduction_bottom_at": "Γ", "valence_spin_splitting_meV": 0, "valence_spin_splitting_coefficient_α_eV_Å": 0, "conduction_spin_splitting_meV": 0, "conduction_spin_splitting_coefficient_α_eV_Å": 0}, "structure": {"origin_choice": 2, "cell": {"a": 13.048, "b": 13.325, "c": 6.247}, "sites": [["Cs", "4e", 0.25, 0.0741, 0.4856], ["Cs", "4f", 0.5734, 0.25, 0.4924], ["U", "4c", 0, 0, 0], ["As", "4e", 0.25, 0.6293, 0.9999], ["As", "4f", 0.1263, 0.25, 0.9918], ["O", "2a", 0.25, 0.25, 0.1118], ["O", "2b", 0.25, 0.75, 0.119], ["O", "4e", 0.25, 0.633, 0.7383], ["O", "4f", 0.1312, 0.25, 0.7305], ["O", "8g", 0.0526, 0.0144, 0.7368], ["O", "8g", 0.0713, 0.149, 0.1093], ["O", "8g", 0.1453, 0.5791, 0.1183]], "relaxed_in": "r²SCAN", "starting_structure": "a measured one from the Crystallography Open Database"}, "ground_state": {"method": "r²SCAN", "program": "dft", "energy_above_hull_meV_per_atom": 0, "magnetic_order": "none"}, "notes_on_the_results": {"notes": ["Without the coupling, neither edge is a threefold level that lies clear of the other bands, so no split-off energy is given.", "The remaining notes are on the crystal's structure and ground state.", "The ground state's band edges weren't searched for again with spin–orbit coupling, so its gap with that may be too wide."]}, "run_times": {"this_property": ["r²SCAN+SOC single point with band energies (56 atoms, 8 k-points, with a search for the band edges over many further k-points): 70 s on 16 vCPUs (AMD EPYC)."]}}